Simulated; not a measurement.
{"material": "P4/mmm MnIr(101) on Pbcn Mo₂C(010)", "family": "joints between two conductors", "design": {"substrate": "Mo2C", "film": "MnIr", "fit": 1}, "method": "One abrupt interface between two stoichiometric slabs in vacuum, at 0 K, with the film strained to the substrate. Indices are on the axes of each space group's standard setting. Each crystal was relaxed beforehand in r²SCAN+rVV10 in VASP. The learned potential PET-MAD ranked its faces and endings, and with D3 chose the arrangement, and but for magnetic metals and some other magnets set the film's thinning and inner displacements and each slab's far face, which DFT holds as they are. r²SCAN+rVV10 in our DFT code (PAW, 480 eV, dipole correction) relaxed up to 6 Å on each side of the interface, and the same atoms of each slab alone, for up to three pairs of endings. The values are those of the pair with the highest work of separation less the cost of its two cuts, which is the potential's less what the bare slabs gain in DFT.", "check_against_measurements": {"summary": "The works were compared with published values for 30 pairs. The 6 pairs of solid elements, whose values rest on estimated surface energies, were 0.27 J/m² off (root mean square), but the 24 of a metal on a carbide, nitride or boride, mostly measured as liquid drops and then raised by 28% (the median by which the solid metals' calculated surface energies exceed their liquids' measured surface tensions), were 1.3 J/m² too high on average, and their differences hardly beat predicting none (1.15 against 1.26 J/m²). The work functions of 41 faces, nearly all of elements, were 0.31 eV off, and 0.11 eV too low on average. Works between other compounds, and the distance, are unchecked. About a fifth of the library was added after this comparison: most of its magnets, ordered alloys and semimetals, every crystal of over 24 atoms, and those with Pr, Nd or a noble gas.", "properties": {"work of separation": {"bar": "missed, with an error in a change of 1.18 J/m², against a bar of 0.45 and 1.44 for predicting no change", "least_change_taken_as_resolved": "1.45 J/m²"}, "contact potential": {"bar": "missed, with an error in a change of 0.41 eV, against a bar of 0.30 and 0.82 for predicting no change", "least_change_taken_as_resolved": "0.45 eV"}}}, "warnings": ["r²SCAN often makes a magnetic metal's moments too large, as it may MnIr's.", "Nothing tests how far the two crystals would react in time, or whether this interface could be grown. Other faces, endings or oxygen contents can give very different values."], "substrate": {"formula": "Mo2C", "space_group": "Pbcn", "lattice_lengths_A": [4.721, 6.046, 5.207], "face": "(010)", "cells_in_the_ending": 1, "outer_planes_before_relaxing": "Mo₂C, Mo₂C at 1.5 Å", "on_the_relaxed_bare_face": "each element's outermost atom lies at a depth of 0.0 Å for C and 0.2 Å for Mo", "bare_work_function_eV": 4.41}, "film": {"formula": "MnIr", "space_group": "P4/mmm", "lattice_lengths_A": [2.728, 2.728, 3.598], "face": "(101)", "cells_in_the_ending": 1, "outer_planes_before_relaxing": "Mn₂Ir₂, Mn₂Ir₂ at 2.2 Å", "on_the_relaxed_bare_face": "each element's outermost atom lies at a depth of 0.0 Å for Mn and 0.1 Å for Ir", "note": "The lattice lengths are the unstrained crystal's, and the bare levels the strained film's.", "bare_work_function_eV": 5.02}, "fit": "2 cells of MnIr(101) on 2 of Mo₂C(010), with [1-1-1] along [001], in 49.2 Å² and 96 atoms; the film is strained by +2.2% and −2.4% in the plane and +0.1% along its normal", "values": {"work_of_separation_J_per_m2": 4.74, "shortest_distance_across_A": 2.05, "contact_potential_eV": 0.62}, "standard_errors": {"work_of_separation_J_per_m2": 0.17, "contact_potential_eV": 0.11, "shortest_distance_across_A": 0.04}, "definitions": {"work_of_separation_J_per_m2": "The energy to part the interface into two relaxed slabs, with the film still strained.", "shortest_distance_across_A": "The shortest distance between an atom of the substrate and one of the film.", "contact_potential_eV": "The film's work function less the substrate's, on the bare faces that join.", "standard_errors": "Rough allowances for tied endings, a field in a slab, charge in r²SCAN's bands or a semimetal's gap on the k-mesh. They aren't statistical, and leave out the method's own error."}, "search": ["the learned potential PET-MAD, with D3's dispersion, relaxed 32 placings of 2 pairs of endings, and has a work of separation of 5.06 J/m² for this one", "Mo₂C ends, before relaxing and in one cell of its face, in Mo₂C, Mo₂C at 1.5 Å", "MnIr ends, before relaxing and in one cell of its face, in Mn₂Ir₂, Mn₂Ir₂ at 2.2 Å", "MnIr's (101) is (111) on the fcc-like axes that are often used for it", "the potential has no spin, and was given V in place of Mn", "in the search, magnetic MnIr kept its bulk's structure throughout"], "other_endings": ["in the same DFT with Mo₂C ending in another arrangement of the same planes, which ranks 0.34 J/m² behind: contact potential +0.83 eV and work of separation 4.39 J/m², with a bare work function of 4.19 eV for Mo₂C and Ir–C nearest across (its joined cell's furthest atom, of C, moved 0.30 Å)", "another pair of endings ties with the first, in this ranking or in the potential's alone, so its values could have come first"], "bonding": "shortest distance across 2.05 Å (Ir–C, the film's atom first); contacts within 1.17 times their covalent radii and 0.7 Å of both atoms' shortest: Ir–C 2.0 per nm² at 2.05 Å, Mn–C 2.0 per nm² at 2.07 Å, Ir–Mo 8.1 per nm² at 2.52–2.61 Å, Mn–Mo 8.1 per nm² at 2.69–2.71 Å", "magnetism": ["bulk MnIr is antiferromagnetic, with 3.4 µB on Mn, which came lowest from 6 collinear starts in VASP's r²SCAN before it was relaxed, by 252 meV for each magnetic atom; longer and non-collinear orders weren't tried, and the real crystal's may differ", "in our DFT code's spheres, which differ from VASP's, its magnetic atoms nearest the interface have 3.1 to 3.6 µB on Mn, against 3.8 µB on Mn at the bare face; inside the slab they have 3.3 µB on Mn", "MnIr's cells are counted as magnetic ones, and its slab's moments needn't cancel", "with spins started as in the bulk, the joined cell has 1.5 µB, and its parts 0.0"], "moments_of_the_structures_atoms_bohr_magnetons": [0.04, 0.04, 0.0, 0.0, 0.01, 0.01, 0.0, 0.01, -0.0, 0.0, 0.0, 0.0, -0.0, -0.01, 0.0, -0.0, 0.01, 0.01, 0.0, -0.01, 0.0, 0.01, -0.0, -0.02, 0.05, 0.04, 0.0, 0.0, -0.0, -0.0, 0.0, 0.0, -0.0, 0.0, -0.0, 0.0, 0.0, 0.0, 0.0, -0.0, 0.0, 0.0, 0.0, -0.01, 0.0, 0.04, 0.02, -0.0, 3.79, -0.02, -3.79, 0.01, 3.41, -0.04, -3.42, 0.01, 3.34, -0.04, -3.33, 0.02, 3.36, -0.03, -3.37, 0.05, 3.43, -0.02, -3.43, 0.03, 3.59, 0.0, -3.21, 0.01, 3.79, -0.01, -3.79, 0.01, 3.41, -0.03, -3.42, 0.03, 3.33, -0.03, -3.34, 0.02, 3.38, -0.01, -3.37, 0.03, 3.45, 0.02, -3.39, 0.09, 3.58, -0.05, -3.09, 0.1], "structure": {"cell_A": [[0.0, 5.207, 0.0], [-9.442, 0.0, 0.0], [0.0, 0.0, 38.4]], "symbols": "Mo Mo C C Mo Mo Mo Mo C C Mo Mo Mo Mo C C Mo Mo Mo Mo C C Mo Mo Mo Mo C C Mo Mo Mo Mo C C Mo Mo Mo Mo C C Mo Mo Mo Mo C C Mo Mo Mn Ir Mn Ir Mn Ir Mn Ir Mn Ir Mn Ir Mn Ir Mn Ir Mn Ir Mn Ir Mn Ir Mn Ir Mn Ir Mn Ir Mn Ir Mn Ir Mn Ir Mn Ir Mn Ir Mn Ir Mn Ir Mn Ir Mn Ir Mn Ir", "substrate_atoms": 48, "positions_from_the_learned_potential_A": [[-3.33, 4.79, 7.63], [-1.38, 3.02, 7.63], [-2.36, 1.3, 7.41], [-4.72, 3.91, 8.94], [-3.51, 2.19, 9.0], [-1.21, 0.41, 9.0], [-1.2, 3.01, 10.46], [-3.53, 4.8, 10.46], [-4.72, 1.3, 10.48], [-2.36, 3.9, 11.99], [-1.15, 0.41, 12.0], [-3.57, 2.19, 12.0], [-3.56, 4.8, 13.48], [-1.16, 3.01, 13.48], [-2.36, 1.3, 13.47], [-4.72, 3.91, 14.98], [-3.52, 2.19, 15.01], [-1.2, 0.42, 15.02], [-1.2, 3.01, 16.44], [-3.51, 4.81, 16.44], [-4.72, 1.3, 16.53], [-2.36, 3.91, 17.99], [-1.29, 0.4, 17.97], [-3.42, 2.19, 17.97], [-8.05, 4.79, 7.63], [-6.1, 3.02, 7.63], [-7.08, 1.3, 7.41], [-9.44, 3.91, 8.94], [-8.23, 2.19, 9.0], [-5.93, 0.41, 9.0], [-5.92, 3.01, 10.46], [-8.25, 4.8, 10.46], [-0.0, 1.3, 10.48], [-7.08, 3.9, 11.99], [-5.88, 0.41, 12.0], [-8.29, 2.19, 12.0], [-8.28, 4.8, 13.48], [-5.88, 3.01, 13.48], [-7.08, 1.3, 13.47], [-9.44, 3.91, 14.98], [-8.24, 2.19, 15.02], [-5.93, 0.42, 15.02], [-5.92, 3.02, 16.45], [-8.25, 4.8, 16.46], [-9.44, 1.3, 16.53], [-7.08, 3.91, 18.02], [-6.01, 0.4, 17.92], [-8.15, 2.22, 17.93], [-1.95, 1.97, 30.99], [-4.31, 0.67, 30.99], [-4.31, 3.27, 30.99], [-1.95, 4.57, 30.99], [-3.45, 4.7, 28.82], [-1.09, 0.79, 28.82], [-1.09, 3.4, 28.82], [-3.45, 2.1, 28.82], [-0.23, 4.82, 26.64], [-2.59, 3.52, 26.64], [-2.59, 0.92, 26.64], [-0.23, 2.22, 26.64], [-1.73, 2.34, 24.46], [-4.09, 1.04, 24.46], [-4.09, 3.64, 24.46], [-1.73, 4.95, 24.46], [-3.23, 5.07, 22.29], [-0.86, 1.16, 22.29], [-0.86, 3.77, 22.29], [-3.23, 2.47, 22.29], [-4.72, 2.59, 20.11], [-2.36, 3.89, 20.11], [-2.36, 1.29, 20.11], [-0.0, 2.59, 20.11], [-6.67, 4.57, 30.99], [-9.03, 3.27, 30.99], [-9.03, 0.67, 30.99], [-6.67, 1.97, 30.99], [-8.17, 2.1, 28.82], [-5.81, 3.4, 28.82], [-5.81, 0.79, 28.82], [-8.17, 4.7, 28.82], [-4.95, 2.22, 26.64], [-7.31, 0.92, 26.64], [-7.31, 3.52, 26.64], [-4.95, 4.82, 26.64], [-6.45, 4.95, 24.46], [-8.81, 3.64, 24.46], [-8.81, 1.04, 24.46], [-6.45, 2.34, 24.46], [-7.95, 2.47, 22.29], [-5.59, 3.77, 22.29], [-5.59, 1.16, 22.29], [-7.95, 5.07, 22.29], [-0.0, 5.19, 20.11], [-7.08, 1.29, 20.11], [-7.08, 3.89, 20.11], [-4.72, 5.19, 20.11]], "relaxed_positions_A": [[-3.33, 4.79, 7.63], [-1.38, 3.02, 7.63], [-2.36, 1.3, 7.41], [-4.72, 3.91, 8.94], [-3.51, 2.19, 9.0], [-1.21, 0.41, 9.0], [-1.2, 3.01, 10.46], [-3.53, 4.8, 10.46], [-4.72, 1.3, 10.48], [-2.36, 3.9, 11.99], [-1.15, 0.41, 12.0], [-3.57, 2.19, 12.0], [-3.56, 4.79, 13.49], [-1.17, 3.02, 13.49], [-2.36, 1.3, 13.48], [-4.72, 3.9, 14.99], [-3.52, 2.18, 15.03], [-1.21, 0.42, 15.03], [-1.18, 3.01, 16.48], [-3.54, 4.79, 16.47], [-4.73, 1.3, 16.57], [-2.37, 3.9, 18.03], [-1.35, 0.45, 17.96], [-3.38, 2.15, 17.96], [-8.05, 4.79, 7.63], [-6.1, 3.02, 7.63], [-7.08, 1.3, 7.41], [-9.44, 3.91, 8.94], [-8.23, 2.19, 9.0], [-5.93, 0.41, 9.0], [-5.92, 3.01, 10.46], [-8.25, 4.8, 10.46], [-0.0, 1.3, 10.48], [-7.08, 3.9, 11.99], [-5.88, 0.41, 12.0], [-8.29, 2.19, 12.0], [-8.27, 4.79, 13.49], [-5.89, 3.02, 13.49], [-7.08, 1.3, 13.48], [-9.44, 3.91, 14.99], [-8.24, 2.19, 15.03], [-5.92, 0.41, 15.02], [-5.91, 3.0, 16.46], [-8.25, 4.8, 16.46], [-9.44, 1.29, 16.58], [-7.08, 3.89, 18.01], [-6.01, 0.38, 18.0], [-8.15, 2.21, 18.01], [-1.96, 2.09, 31.07], [-4.32, 0.79, 31.07], [-4.32, 3.39, 31.07], [-1.96, 4.69, 31.07], [-3.46, 4.82, 28.89], [-1.1, 0.91, 28.89], [-1.1, 3.51, 28.89], [-3.46, 2.21, 28.89], [-0.24, 4.94, 26.71], [-2.6, 3.64, 26.71], [-2.6, 1.03, 26.71], [-0.24, 2.34, 26.71], [-1.72, 2.44, 24.55], [-4.09, 1.14, 24.55], [-4.1, 3.74, 24.54], [-1.73, 5.04, 24.55], [-3.2, 5.12, 22.37], [-0.85, 1.21, 22.39], [-0.88, 3.82, 22.34], [-3.22, 2.53, 22.38], [-4.75, 2.63, 20.23], [-2.38, 3.88, 20.09], [-2.37, 1.28, 20.31], [-0.09, 2.52, 20.08], [-6.68, 4.69, 31.07], [-9.04, 3.39, 31.07], [-9.04, 0.79, 31.07], [-6.68, 2.09, 31.07], [-8.18, 2.21, 28.89], [-5.82, 3.51, 28.89], [-5.82, 0.91, 28.89], [-8.18, 4.82, 28.89], [-4.96, 2.34, 26.71], [-7.32, 1.03, 26.71], [-7.32, 3.64, 26.71], [-4.96, 4.94, 26.71], [-6.45, 5.04, 24.54], [-8.81, 3.74, 24.54], [-8.8, 1.13, 24.55], [-6.45, 2.44, 24.53], [-7.97, 2.55, 22.33], [-5.59, 3.85, 22.34], [-5.55, 1.23, 22.36], [-7.94, 5.14, 22.36], [0.02, 5.14, 20.23], [-7.09, 1.28, 20.2], [-7.08, 3.9, 20.09], [-4.67, 5.26, 20.11]], "largest_force_eV_per_A": 0.048}, "run_times": ["structure search with the learned potential PET-MAD and D3 (96 atoms): 172 s on 16 vCPUs (AMD EPYC).", "r²SCAN+rVV10 relaxation of a slab in our DFT code, 5 runs (48 to 96 atoms): 78 to 1,543 s each on 16 vCPUs (AMD EPYC).", "r²SCAN+rVV10 single point of a slab in our DFT code, 2 runs (96 atoms): 261 to 792 s each on 60 vCPUs (AMD EPYC, Intel Xeon).", "r²SCAN+rVV10 single point of a slab in our DFT code, 3 runs (48 atoms): 18 to 88 s each on 16 vCPUs (AMD EPYC)."]}